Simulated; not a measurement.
{"title": "A matched pair for the selective deposition of Mo: MoCl₅, with HCOOH as the inhibitor, on Mo(110) and on Si₃N₄", "precursor": "MoCl₅ [molybdenum pentachloride]", "inhibitor": "HCOOH [formic acid]", "co-reactant": "H₂ [hydrogen]", "series": ["Selective deposition: MoCl₅ [molybdenum pentachloride], after each inhibitor, on two surfaces. The first is bare Mo(110), and the second is amorphous Si₃N₄ with 4.3 NH₂ and 4.3 NH per nm²"], "method": "Plane-wave PAW DFT, on periodic slabs. Learned potentials quenched any glass and proposed the poses and paths, and r²SCAN+rVV10 refined the lowest, so it gives the structures, bond lengths and charges. The other functionals' energies are single points on those structures, with hybrids only where the slab has a gap. A lower pose or path may exist, and only a few sorts of first reaction were searched. On a layer those were up to three sorts at what is left of the surface, and one attack on the inhibitor.", "known_errors": "Such calculations failed our test of whether they predict a measured selectivity. A kinetic rule, which we fixed beforehand, turned their energies into a call of growth on one surface, on the other, or with no selectivity. It was right for 22 of 50 published cases (44%), where always saying “no selectivity” is right for 25. Of the 25 selective cases it got 6 and had 3 backwards, and it called 9 of the other 25 selective. Where all the functionals agreed it was right for 19 of 38. On 24 further cases it got 11, as does that same guess. This tests the slabs, the energies and that rule together, and says nothing of any one energy's accuracy. The simpler comparisons of rates that are given here weren't tested themselves, and neither they nor the methods' agreement should be read as a forecast of whether or where a film grows. Each surface is one small, ideal patch, which is taken to stay as it is. A rate is that of the most reactive site that was found, however scarce, so a face with few such sites can seem as reactive as one with many. Steps, grain boundaries, dirt, later reactions, the precursor's decomposition in the gas and the growth of nuclei are left out, so a ratio of first steps' rates isn't a film's selectivity. This method's transition states missed our check against measurements: r²SCAN+rVV10 put 18 of 19, mostly of small molecules on silicon and metals, lower against the gas than experiments do, and was off by 0.38 eV on average (76% of their mean size, or 3.7 decades in a rate at 250 °C), and rev-vdW-DF2 by 0.30 eV (59%). A second check judged r²SCAN+rVV10's mean errors by pass marks that we fixed beforehand. Its measurements are mostly of small molecules, and its desorptions mostly of weakly bound ones, near 200 K. The 55 free-energy barriers to desorption from metals were 22% off, mostly too high, which passes, but is no better than guessing one value for all (rev-vdW-DF2 was 30% off, mostly too low, and misses). Without Au and Ag r²SCAN+rVV10's error is 32%, which would miss. The 31 on bare oxides and graphite were 18% off, which passes (rev-vdW-DF2 was 29% off, and misses). The 20 prefactors of desorption were 1.5 decades off, mostly too high, which only just passes, but is no better than guessing one value for all. The 16 free-energy barriers to a first reaction on metals were 26% off, mostly too low, which misses (rev-vdW-DF2 was 26% off, mostly too low, and misses). The 14 free-energy barriers to a layer's decomposition on metals were 51% off, mostly too high, which misses, and is no better than guessing one value for all (rev-vdW-DF2 was 50% off, and misses). The worst was four times too high, in a perfect layer that left its fragments no free site, and 3 more layers gave no value. The 10 chances that a precursor reacts at a collision were 4.2 decades off, too high in 8, which misses, and is no better than guessing one value for all (rev-vdW-DF2 was 4.0 decades off, too high in 8, and misses). About half of those references are our estimates from the dose that saturates a face, whereas the calculation is for its best site. The 12 chances that H₂ or CH₄ reacts at a collision with a metal were 1.6 decades off, too high in 12, which passes (rev-vdW-DF2 was 1.0 decades off, too high in 10, and passes). The 43 full layers' densities were 27% off, which misses. On metals the outcome was right for 42 of 43 molecules that react on heating, and 18 of 27 that leave whole, which misses. Another 5 of its slowest cases hadn't ended. No rate was checked for a precursor of Mo, Ru or Hf, on a native oxide, or for any precursor on a layer. The Si₃N₄ slab isn't in its lowest form. The values here count from the slab as it was prepared, unless they say otherwise.", "definitions": "Energies are electronic ones, in eV, with no zero-point term. A binding energy, a top and a reaction energy count from the surface and the molecule apart, and are negative where they lie lower. A reaction's top is its highest saddle, or what stands in for one, and its products may lie higher still. Its barrier is that top above the whole molecule's bound state, as it's given. No barrier was searched between that state and the gas or a path's start, so the desorption barrier is taken as the binding's size. A reaction's values are those of the site where its path was followed, and its product may lie lower at another. A table of the fastest reaction's rates takes each method's own fastest at each temperature. But on a layer each reaction's way in from the gas was followed too, and gives the top where it's the harder step. A layer's loss counts from the intact layer, with any co-reactant apart. It's that of one of the better-held molecules, so a weaker one may go sooner, and the last ones later. A method that has no value for it is given r²SCAN+rVV10's in the fates. Those and the uptakes are a freshly dosed layer's, before any co-reactant. A star marks what is bound to the surface, and ·H a molecule or ligand that has taken up a hydrogen.", "rates": {"about": "Rates are by transition-state theory, from each named method's energies on r²SCAN+rVV10's structures, with a value for each temperature. The spread is the range of the methods' logarithms. rev-vdW-DF2 and optB88-vdW are close kin, so their agreement shows little. Gases are ideal, with their translation, rigid rotation, symmetry number and spin. Calculated vibrations are r²SCAN+rVV10's harmonic ones, of the whole molecule and of the surface's light atoms that it engages. A small imaginary one counts as real, and any under 50 cm⁻¹ is raised to that. Vibrations from the clean face are r²SCAN+rVV10's harmonic ones for the same sort of state without the inhibitor, so they leave out any entropy that crowding takes. Estimated vibrations come from a rule of ours, which turns a gas's rigid motions into soft vibrations and is fitted to calculated ones, so their prefactors are only typical ones. On 919 calculated states, most of them outside that fit, it misses the free energy's thermal part by 12% on average (about 13-fold in a rate at 280 °C), and by far more with bulky ligands, so it's shifted to match a like calculated state where there is one. Every site is taken to cover 0.2 nm², to match the calculated one, to ignore its neighbours and to trap each molecule that strikes it while it's empty. Desorption follows from that by detailed balance. “At once” marks a constant over kT/h, about 10¹³ s⁻¹, where this theory fails and no spread is given. A reaction's rate is how fast an unreacted site is converted for good, if that were its only reaction. A product can fall back until its by-product leaves, or until a further step uses it up, which is assumed to take a second. Only the time that a site spends unreacted is counted, so a rate can exceed that step's. A reaction with no barrier, whose product lies below the bound molecule, is taken straight from the gas, with no wait as that molecule, so its rate is an upper limit. A layer's group that leaves as a molecule counts as lost only once it's in the gas. An H atom that splits off an arriving molecule on a metal is assumed not to return. The rate includes the wait for a molecule, so it can't exceed the collisions, and methods that all reach that limit may still differ on the barrier. Tunnelling, other conformers and a weakly bound molecule's free gliding are left out, so the spread isn't the whole error. These are single steps on an ideal face, and not rates of growth.", "celsius": [250, 400, 550], "pressures_Pa": {"inhibitor": 100, "co-reactant": 100}}, "surfaces": {"Mo(110)": {"is": "bare Mo(110)", "work_function_eV": {"r²SCAN+rVV10": 4.74}}, "Si₃N₄": {"is": "amorphous Si₃N₄ with 4.3 NH₂ and 4.3 NH per nm²", "note": "This is one patch of 1.2 nm² of one glass, whose sites differ from each other and from other patches'. Its top has tetrahedra that share an edge, which may be unusually reactive.", "slab's_band_edges_from_the_vacuum_eV": {"r²SCAN+rVV10": {"highest_filled": -4.53, "lowest_empty": -0.76}, "HSE06-D3(BJ)": {"highest_filled": -5.15, "lowest_empty": -0.75}}}}, "precursor_on_the_clean_surfaces": {"Mo(110)": {"cell": "1.12 nm², 64 atoms before the gas, 3×3 k-points and 510 eV", "doubts": ["Some of these results are doubtful; see the notes after them."], "whole_molecule": {"held_by": "4 bonds between its Mo and the face's Mo and 8 bonds between its Cl and the face's Mo", "shortest_distances_Å": {"its Mo to the face's Mo": 2.58, "its Cl to the face's Mo": 2.41}, "its_most_stretched_bond": "Mo–Cl, by 16%", "bader_charge_of_the_bound_molecule_e": -1.8, "binding_energy_eV": {"r²SCAN+rVV10": -6.78, "rev-vdW-DF2": -6.31, "optB88-vdW": -6.23, "spread": "0.55 eV (8%)"}, "vibrations": "calculated", "desorption": {"log10_prefactor_per_second_at_400_C": 17.4, "log10_rate_constant_per_second": {"r²SCAN+rVV10": [-46.6, -32.3, -23.3], "rev-vdW-DF2": [-42.0, -28.8, -20.4], "optB88-vdW": [-41.3, -28.2, -19.9], "spread": [5.3, 4.1, 3.4]}}}, "fastest_reaction_by_r²SCAN+rVV10_at_400_C": {"equation": "MoCl₅ → MoCl₄* + Cl*", "doubts": ["Some of these results are doubtful; see the notes after them."], "sort": "scission of its Mo–Cl bond", "bader_charge_of_the_gas's_atoms_at_its_end_e": -2.19, "reaction_energy_eV": {"r²SCAN+rVV10": -7.56, "rev-vdW-DF2": -6.98, "optB88-vdW": -6.85, "spread": "0.71 eV (9%)"}, "vibrations": "calculated", "notes_on_the_results": {"doubts": ["No barrier was found on the path to its product, so its rate is an upper limit."]}}, "notes_on_the_results": {"doubts": ["The search for poses also met a reacted state (MoCl₅ → MoCl₃* + Cl* + Cl*) at about -7.7 eV in r²SCAN+rVV10, below the bound molecule and every product on the surface that is given. No path to it is given, so the molecule may be held more firmly than these values and rates suggest."]}}, "Si₃N₄": {"cell": "1.16 nm², 105 atoms before the gas, 1×1 k-points and 510 eV", "doubts": ["Some of these results are doubtful; see the notes after them."], "whole_molecule": {"held_by": "1 bond between its Mo and the face's N and 2 hydrogen bonds between its Cl and the face's H", "shortest_distances_Å": {"its Mo to the face's N": 1.88, "its Cl to the face's H": 2.08}, "its_most_stretched_bond": "Mo–Cl, by 10%", "bader_charge_of_the_bound_molecule_e": -0.68, "binding_energy_eV": {"r²SCAN+rVV10": -2.49, "rev-vdW-DF2": -2.27, "optB88-vdW": -2.47, "HSE06-D3(BJ)": -2.83, "spread": "0.56 eV (22%)"}, "vibrations": "calculated", "desorption": {"log10_prefactor_per_second_at_400_C": 18.3, "log10_rate_constant_per_second": {"r²SCAN+rVV10": [-4.3, 0.8, 3.9], "rev-vdW-DF2": [-2.2, 2.4, 5.2], "optB88-vdW": [-4.1, 0.9, 4.1], "HSE06-D3(BJ)": [-7.5, -1.8, 1.9], "spread": [5.3, 4.2, 3.3]}}}, "fastest_reaction_by_r²SCAN+rVV10_at_400_C": {"equation": "N–H* + MoCl₅ → N–MoCl₄* + HCl", "sort": "exchange of its Cl with the face's N–H", "lengths_at_its_top_Å": {"N–H, parting": 3.25, "Mo–Cl, parting": 3.53, "Mo–N, forming": 1.92}, "vibrations": "calculated", "log10_prefactor_per_second_at_400_C": 12.4, "notes_on_the_results": {"doubts": ["At its path's end the HCl has given its proton to another atom, so its desorption energy includes its forming again."]}}, "other_reactions": [{"equation": "MoCl₅ → MoCl₅*, with new covalent bonds", "r²SCAN+rVV10": {"reaction_energy_eV": -1.59}, "notes_on_the_results": {"doubts": ["At 400 °C its product mostly falls back."]}}], "notes_on_the_results": {"doubts": ["One of the face's protons moved to, or well towards, another atom under the bound molecule. The binding includes that, and no barrier to it was searched for."]}}}, "inhibitor_on_the_clean_surfaces": {"Mo(110)": {"cell": "1.12 nm², 64 atoms before the gas, 3×3 k-points and 540 eV", "whole_molecule": {"held_by": "1 bond between its C and the face's Mo and 3 bonds between its O and the face's Mo", "shortest_distances_Å": {"its C to the face's Mo": 2.2, "its O to the face's Mo": 2.13}, "its_most_stretched_bond": "C–O, by 18%", "bader_charge_of_the_bound_molecule_e": -1.03, "binding_energy_eV": {"r²SCAN+rVV10": -1.94, "rev-vdW-DF2": -1.69, "optB88-vdW": -1.71, "spread": "0.25 eV (13%)"}, "vibrations": "calculated", "desorption": {"log10_prefactor_per_second_at_400_C": 17.8, "log10_rate_constant_per_second": {"r²SCAN+rVV10": [-0.1, 3.9, 6.4], "rev-vdW-DF2": [2.3, 5.8, 7.9], "optB88-vdW": [2.1, 5.6, 7.8], "spread": [2.4, 1.9]}}}, "fastest_reaction_by_r²SCAN+rVV10_at_400_C": {"equation": "HCOOH → CHO₂* + H*, by C–H scission", "doubts": ["Some of these results are doubtful; see the notes after them."], "sort": "scission of one of its C–H bonds", "lengths_at_its_top_Å": {"C–H, parting": 1.41}, "bader_charge_of_the_gas's_atoms_at_its_end_e": -1.52, "vibrations": "calculated", "log10_prefactor_per_second_at_400_C": 13.7, "notes_on_the_results": {"doubts": ["By r²SCAN+rVV10 at 400 °C its H could return within a second, so its rate holds only if that H is carried off."]}}, "other_reactions": [{"equation": "HCOOH → O₂CH* + H*, by O–H scission", "doubts": ["Some of these results are doubtful; see the notes after them."], "notes_on_the_results": {"doubts": ["Its reaction energy is that of a lower form of the product, to which no way was calculated."]}}]}, "Si₃N₄": {"cell": "1.16 nm², 105 atoms before the gas, 1×1 k-points and 540 eV", "whole_molecule": {"held_by": "1 hydrogen bond between its H and the face's N and 1 hydrogen bond between its O and the face's H", "shortest_distances_Å": {"its H to the face's N": 1.51, "its O to the face's H": 1.86}, "its_most_stretched_bond": "O–H, by 10%", "bader_charge_of_the_bound_molecule_e": -0.11, "binding_energy_eV": {"r²SCAN+rVV10": -1.02, "rev-vdW-DF2": -0.95, "optB88-vdW": -1.01, "HSE06-D3(BJ)": -1.04, "ωB97M-V": -0.91, "spread": "0.13 eV (13%)"}, "vibrations": "calculated", "desorption": {"log10_prefactor_per_second_at_400_C": 17.3, "log10_rate_constant_per_second": {"r²SCAN+rVV10": [8.3, 10.3, 11.6], "rev-vdW-DF2": [9.0, 10.9, 12.0], "optB88-vdW": [8.4, 10.4, 11.6], "HSE06-D3(BJ)": [8.1, 10.2, 11.5], "ωB97M-V": [9.4, 11.2, 12.3], "spread": [1.3, 1.0, 0.8]}}}, "fastest_reaction_by_r²SCAN+rVV10_at_400_C": {"equation": "NH₂* + HCOOH → O₂CH* + NH₃", "sort": "condensation of its O–H with the face's N–H group", "lengths_at_its_top_Å": {"O–H, parting": 2.72, "H–N, forming": 1.01, "Si–O, forming": 1.72}, "reaction_energy_with_the_by_product_in_the_gas_eV": {"r²SCAN+rVV10": -0.45, "rev-vdW-DF2": -0.41, "optB88-vdW": -0.47, "ωB97M-V": -0.44}, "desorption_barrier_of_the_by_product_eV": {"r²SCAN+rVV10": 0.31, "rev-vdW-DF2": 0.27, "optB88-vdW": 0.32, "HSE06-D3(BJ)": 0.28, "ωB97M-V": 0.3, "spread": "0.05 eV (16%)"}, "vibrations": "calculated", "log10_prefactor_per_second_at_400_C": 13.6}, "other_reactions": [{"equation": "HCOOH → O₂CH* + H*, by O–H scission, opening one of the face's Si–N bonds", "doubts": ["Some of these results are doubtful; see the notes after them."], "notes_on_the_results": {"doubts": ["At 400 °C its product mostly falls back.", "Its saddle is very loose, or another motion's."]}}]}}, "inhibitor_layers": {"Mo(110)": {"form": "a layer of CHO₂ from HCOOH, held by O–Mo bonds (HCOOH → CHO₂* + ½ H₂)", "molecules_in_the_cell": 11, "molecules_per_nm2": 7.2, "height_Å": 3.8, "bonds_to_the_face": {"O–Mo": {"for_each_molecule": 2.0, "mean_Å": 2.1}}, "share_of_the_face_hidden_from_above": 0.95, "widest_opening_from_above_Å": 0.6, "widest_opening_with_one_missing_Å": 2.1, "energy_of_adding_the_first_eV": {"r²SCAN+rVV10": -2.39, "rev-vdW-DF2": -2.19, "optB88-vdW": -2.2, "spread": "0.20 eV (8%)"}, "loss_by_heat": {"equation": "CHO₂* → H* + CO₂", "doubts": ["Some of these results are doubtful; see the notes after them."], "reaction_energy_with_the_by_product_in_the_gas_eV": {"r²SCAN+rVV10": 2.0, "rev-vdW-DF2": 1.82, "optB88-vdW": 1.93, "spread": "0.18 eV (9%)"}, "vibrations": "calculated", "log10_rate_per_molecule_per_second": {"r²SCAN+rVV10": [-0.8, 2.8, 4.9], "rev-vdW-DF2": [0.6, 3.6, 5.5], "optB88-vdW": [-0.4, 2.9, 4.9], "spread": [0.8, 0.6]}, "notes_on_the_results": {"doubts": ["A stretch of its way has no located saddle, and a higher one may lie there."]}}, "loss_by_H₂": {"equation": "CHO₂* + H₂ → HCOOH + H*", "doubts": ["Some of these results are doubtful; see the notes after them."], "reaction_energy_with_the_by_product_in_the_gas_eV": {"r²SCAN+rVV10": 1.76, "rev-vdW-DF2": 1.64, "optB88-vdW": 1.8, "spread": "0.16 eV (9%)"}, "vibrations": "calculated", "log10_rate_per_molecule_per_second": {"r²SCAN+rVV10": [-6.8, -4.8], "rev-vdW-DF2": [-10.7, -7.4, -5.2], "optB88-vdW": [-10.8, -7.4, -5.3]}, "notes_on_the_results": {"doubts": ["Its saddle is very loose, or another motion's."]}}}, "Si₃N₄": {"form": "a layer of CHO₂ from HCOOH, held by O–Si bonds, in place of some of the face's NH₂ (HCOOH + NH₂* → CHO₂* + NH₃)", "molecules_in_the_cell": 5, "molecules_per_nm2": 4.3, "height_Å": 1.8, "bonds_to_the_face": {"O–Si": {"for_each_molecule": 1.0, "mean_Å": 1.68}}, "hydrogen_bonds": {"the face's N–H to its O": {"for_each_molecule": 0.4, "mean_Å": 2.24}}, "share_of_the_face_hidden_from_above": 0.56, "widest_opening_from_above_Å": 4.6, "widest_opening_with_one_missing_Å": 4.5, "face's_protons_left_in_the_cell": {"N–H": 5}, "energy_of_adding_the_first_eV": {"r²SCAN+rVV10": -0.73, "rev-vdW-DF2": -0.67, "optB88-vdW": -0.75, "HSE06-D3(BJ)": -0.67, "ωB97M-V": -0.74, "spread": "0.08 eV (11%)"}, "loss_by_heat": {"equation": "CHO₂* + H* → HCOOH", "doubts": ["Some of these results are doubtful; see the notes after them."], "reaction_energy_with_the_by_product_in_the_gas_eV": {"r²SCAN+rVV10": 3.9, "rev-vdW-DF2": 3.62, "optB88-vdW": 3.76, "HSE06-D3(BJ)": 3.88, "ωB97M-V": 3.97, "spread": "0.35 eV (9%)"}, "vibrations": "calculated", "log10_rate_per_molecule_per_second": {"r²SCAN+rVV10": [-19.3, -11.2, -6.1], "rev-vdW-DF2": [-16.7, -9.1, -4.4], "optB88-vdW": [-18.0, -10.2, -5.2], "HSE06-D3(BJ)": [-19.2, -11.1, -6.0], "ωB97M-V": [-20.0, -11.7, -6.5], "spread": [3.3, 2.6, 2.1]}, "notes_on_the_results": {"doubts": ["Its energy rises all the way to its products, with no transition state.", "The layer is crowded, in that its weakest molecule gains 0.3 eV less than a lone one in r²SCAN+rVV10. Any one molecule's loss can relieve that, so a fast loss may only thin the layer."]}}, "loss_by_H₂": {"equation": "CHO₂* + H₂ → HCOOH + H*", "doubts": ["Some of these results are doubtful; see the notes after them."], "reaction_energy_with_the_by_product_in_the_gas_eV": {"r²SCAN+rVV10": 1.04, "rev-vdW-DF2": 0.92, "optB88-vdW": 1.04, "HSE06-D3(BJ)": 0.92, "ωB97M-V": 1.03, "spread": "0.12 eV (12%)"}, "vibrations": "calculated", "log10_rate_per_molecule_per_second": {"r²SCAN+rVV10": [-15.4, -11.2, -8.5], "rev-vdW-DF2": [-14.9, -10.8, -8.2], "optB88-vdW": [-15.6, -11.4, -8.7], "HSE06-D3(BJ)": [-15.2, -11.1, -8.4], "ωB97M-V": [-17.4, -12.7, -9.8], "spread": [2.5, 1.9]}, "notes_on_the_results": {"doubts": ["The layer is crowded, in that its weakest molecule gains 0.3 eV less than a lone one in r²SCAN+rVV10. Any one molecule's loss can relieve that, so a fast loss may only thin the layer."]}}}}, "precursor_on_a_full_layer": {"Mo(110)": {"note": "These take the layer as given, though r²SCAN+rVV10 doesn't show it to stay at 400 or 550 °C.", "cell": "1.54 nm², with 132 atoms in the slab and its layer, 2×2 k-points and a cutoff of 540 eV", "doubts": ["Some of these results are doubtful; see the notes after them."], "whole_molecule": {"held_by": "the charge that it has traded with the surface, with no bond or hydrogen bond, going by distances", "shortest_distances_Å": {"its Cl to an inhibitor's H": 2.62}, "height_of_its_Mo_above_the_undisturbed_layer's_highest_heavy_atom_Å": 3.3, "bader_charge_of_the_bound_molecule_e": -0.79, "binding_energy_eV": {"r²SCAN+rVV10": -1.79, "optB88-vdW": -1.62}, "vibrations": "estimated", "desorption": {"log10_prefactor_per_second_at_400_C": 16.8, "log10_rate_constant_per_second": {"r²SCAN+rVV10": [1.0, 4.5, 6.8], "rev-vdW-DF2": [4.7, 7.5, 9.2], "optB88-vdW": [2.6, 5.8, 7.8], "spread": [3.7, 3.0, 2.4]}}}, "note_on_the_rates": "They take the molecule to wait as the bound ion, whose coverage isn't known. An empty site's rate, which is an upper limit, has a log10 of -6.2 at 400 °C in r²SCAN+rVV10.", "other_reactions": [{"equation": "MoCl₅ → MoCl₄* + Cl*", "doubts": ["Some of these results are doubtful; see the notes after them."], "notes_on_the_results": {"doubts": ["At 400 °C its product mostly falls back.", "The search moved inhibitors by up to 2.1 Å across the face, and the energies include that. No barrier to those moves was calculated, so the layer may block more than this shows."]}}], "notes_on_the_results": {"doubts": ["The bound precursor is partly or wholly an ion, with no bond to the face or the layer. Such ions repel, so this binding holds only for about one to a cell, and doesn't show that they would fill the sites. No hybrid checked that transfer of charge, which semilocal functionals tend to overstate."]}}, "Si₃N₄": {"cell": "1.16 nm², with 110 atoms in the slab and its layer, 1×1 k-points and a cutoff of 540 eV", "not_searched": ["The clean face's reaction MoCl₅ → MoCl₅*, with new covalent bonds wasn't searched here."], "whole_molecule": {"held_by": "bonding of its Mo to an inhibitor's O", "shortest_distances_Å": {"its Mo to an inhibitor's O": 2.19}, "height_of_its_Mo_above_the_undisturbed_layer's_highest_heavy_atom_Å": 1.0, "bader_charge_of_the_bound_molecule_e": -0.08, "binding_energy_eV": {"r²SCAN+rVV10": -1.09, "rev-vdW-DF2": -0.92, "optB88-vdW": -1.14, "HSE06-D3(BJ)": -1.16, "spread": "0.24 eV (22%)"}, "vibrations": "estimated", "desorption": {"log10_prefactor_per_second_at_400_C": 17.7, "log10_rate_constant_per_second": {"r²SCAN+rVV10": [7.1, 9.5, 10.9], "rev-vdW-DF2": [8.8, 10.8, 12.0], "optB88-vdW": [6.6, 9.1, 10.6], "HSE06-D3(BJ)": [6.4, 9.0, 10.5], "spread": [2.4, 1.8]}}}, "fastest_reaction_by_r²SCAN+rVV10_at_400_C": {"equation": "N–H* + MoCl₅ → N–MoCl₄* + HCl", "sort": "exchange of its Cl with the face's N–H", "lengths_at_its_top_Å": {"N–H, parting": 1.46, "H–Cl, forming": 1.47, "Mo–N, forming": 2.03}, "reaction_energy_with_the_by_product_in_the_gas_eV": {"r²SCAN+rVV10": -0.66, "rev-vdW-DF2": -0.54, "optB88-vdW": -0.76, "HSE06-D3(BJ)": -0.99, "spread": "0.45 eV (68%)"}, "desorption_barrier_of_the_by_product_eV": {"r²SCAN+rVV10": 0.35, "rev-vdW-DF2": 0.32, "optB88-vdW": 0.38, "HSE06-D3(BJ)": 0.38, "spread": "0.06 eV (17%)"}, "vibrations": "calculated and from the clean face and estimated", "log10_prefactor_per_second_at_400_C": 13.2}, "other_reactions": [{"equation": "[CHO₂]* + MoCl₅ → Cl* + [CHO₂]MoCl₄, where the inhibitor's group is in square brackets", "doubts": ["Some of these results are doubtful; see the notes after them."], "r²SCAN+rVV10": {"reaction_energy_with_the_by_product_in_the_gas_eV": 0.06}, "notes_on_the_results": {"doubts": ["Its product is a lower form that another search met, perhaps at another place, and no path to that form was searched."]}}]}}, "precursor_on_a_layer_with_one_molecule_missing": {"Mo(110)": {"note": "These take the layer as given, though r²SCAN+rVV10 doesn't show it to stay at 400 or 550 °C.", "cell": "1.54 nm², with 128 atoms in the slab and its layer, 2×2 k-points and a cutoff of 540 eV", "not_searched": ["No further reaction was searched, since in the learned potential the precursor reacts freely with the face itself."], "whole_molecule": {"held_by": "bonding of its Cl to the face's Mo", "shortest_distances_Å": {"its Cl to the face's Mo": 2.4}, "bader_charge_of_the_bound_molecule_e": -1.1, "binding_energy_eV": {"r²SCAN+rVV10": -2.79, "rev-vdW-DF2": -2.1, "optB88-vdW": -2.27, "spread": "0.69 eV (25%)"}, "vibrations": "estimated", "desorption": {"log10_prefactor_per_second_at_400_C": 18.1, "log10_rate_constant_per_second": {"r²SCAN+rVV10": [-7.5, -1.8, 1.8], "rev-vdW-DF2": [-0.8, 3.4, 6.1], "optB88-vdW": [-2.5, 2.1, 5.0], "spread": [6.7, 5.2, 4.3]}}}, "fastest_reaction_by_r²SCAN+rVV10_at_400_C": {"equation": "MoCl₅ → its products* (Mo–Cl parted)", "doubts": ["Some of these results are doubtful; see the notes after them."], "sort": "the reaction of a pose as DFT relaxed it", "vibrations": "estimated", "notes_on_the_results": {"doubts": ["No barrier was found on the path to its product. By r²SCAN+rVV10 at 400 °C its product mostly falls back, so its rate rests on the assumed further step, and would be higher if that is quicker.", "That nothing hinders its way from the gas is the learned potential's finding alone.", "Its product has a MoCl₄ with no bond to the face or the layer. Whether that would stay wasn't calculated."]}}}, "Si₃N₄": {"cell": "1.16 nm², with 109 atoms in the slab and its layer, 1×1 k-points and a cutoff of 540 eV", "not_searched": ["The clean face's reaction MoCl₅ → MoCl₅*, with new covalent bonds wasn't searched here."], "whole_molecule": {"held_by": "bonding of its Mo to an inhibitor's O and hydrogen bonding of its Cl to the face's H", "shortest_distances_Å": {"its Cl to the face's H": 2.5, "its Mo to an inhibitor's O": 2.18}, "height_of_its_Mo_above_the_undisturbed_layer's_highest_heavy_atom_Å": 1.2, "bader_charge_of_the_bound_molecule_e": -0.11, "binding_energy_eV": {"r²SCAN+rVV10": -1.28, "rev-vdW-DF2": -1.12, "optB88-vdW": -1.34, "HSE06-D3(BJ)": -1.35, "spread": "0.23 eV (18%)"}, "vibrations": "estimated", "desorption": {"log10_prefactor_per_second_at_400_C": 17.6, "log10_rate_constant_per_second": {"r²SCAN+rVV10": [5.3, 8.1, 9.8], "rev-vdW-DF2": [6.8, 9.2, 10.7], "optB88-vdW": [4.7, 7.6, 9.4], "HSE06-D3(BJ)": [4.6, 7.5, 9.3], "spread": [2.2, 1.7]}}}, "fastest_reaction_by_r²SCAN+rVV10_at_400_C": {"equation": "N–H* + MoCl₅ → N–MoCl₄* + HCl", "sort": "exchange of its Cl with the face's N–H", "lengths_at_its_top_Å": {"N–H, parting": 1.46, "Mo–Cl, parting": 2.87, "Mo–N, forming": 2.03}, "reaction_energy_with_the_by_product_in_the_gas_eV": {"r²SCAN+rVV10": -0.83, "rev-vdW-DF2": -0.69, "optB88-vdW": -0.9, "HSE06-D3(BJ)": -1.16, "spread": "0.47 eV (57%)"}, "desorption_barrier_of_the_by_product_eV": {"r²SCAN+rVV10": 0.4, "rev-vdW-DF2": 0.37, "optB88-vdW": 0.45}, "vibrations": "calculated and from the clean face and estimated", "log10_prefactor_per_second_at_400_C": 13.2}, "other_reactions": [{"equation": "[CHO₂]* + MoCl₅ → Cl* + [CHO₂]MoCl₄, where the inhibitor's group is in square brackets", "doubts": ["Some of these results are doubtful; see the notes after them."], "r²SCAN+rVV10": {"reaction_energy_with_the_by_product_in_the_gas_eV": -0.03}, "notes_on_the_results": {"doubts": ["Its saddle wasn't followed down to the reactants and the products.", "The surface without what leaves was built afresh from the undisturbed layer, which gave a lower form than the search's own. No path to that form was searched."]}}]}}, "comparison": {"about": "These are calculated steps on ideal slabs, and no forecast of whether or where a film grows, even where the methods agree. A rule that we built on such steps called 22 of 50 published cases of selective deposition rightly (44%), where always saying “no selectivity” gets 25. What follows comes from the same states as the rates above. The precursor's uptake is how often an empty site gains it for at least a second. Where the bound molecule stays that long, every collision is assumed to count, less any that a calculated saddle before that state turns back. Otherwise it's the collisions times the chance of its likeliest reaction that leaves its central atom there. It has a range where a product can fall back or carry that atom off, or where the whole molecule, if it ignored its neighbours, would fill most sites but leaves within a second, as the further step that uses that state up takes a second or no time. Where r²SCAN+rVV10 has a by-product leave within that second, its calculated exit is the further step, and gives no range. By our own criterion the inhibitor stays where a lone molecule takes the layer's form within 100 s at 100 Pa, and then can't return to the gas within a second. A form that loses an H to a metal, or an acidic one to a bare metallic nitride's N or a metal's adsorbed O (whose hop to the metal is assumed), stays instead unless it's over 0.2 eV uphill in free energy, with that H adsorbed or gone as H₂ at 0.1 Pa, and always where we lack the H's energy. The layer is then taken to be complete, unless heat removes one of its molecules, or takes one over the top of a scission on a metal (other than a β hydrogen's), within a second, which may only thin it, and the precursor then has no rate. Nor has it where a form that wouldn't last crosses such a top, or loses one of two fragments other than H, sooner than it returns to the gas. Otherwise, where no form stays the surface is taken to be clean, though a few molecules may still break there, and where only another form does, whose layer wasn't calculated, the precursor has no rate. A layer is full by our own cut-off on what a further molecule gains, and a missing molecule's site is as it was before the inhibitor came. Further bonds, cross-links and reactions of a molecule's leftover ligands are left out, and only a few sorts of loss were searched. A form that has given off a by-product is assumed not to return, though on a hydroxylated oxide it might, by taking a neighbouring OH's proton.", "the_inhibitor's_fate": {"Mo(110)": {"r²SCAN+rVV10": ["stays", "thins or decomposes", "thins or decomposes"], "rev-vdW-DF2": ["thins or decomposes", "thins or decomposes", "thins or decomposes"], "optB88-vdW": ["stays", "thins or decomposes", "thins or decomposes"]}, "Si₃N₄": {"r²SCAN+rVV10": ["stays", "stays", "stays"], "rev-vdW-DF2": ["stays", "stays", "stays"], "optB88-vdW": ["stays", "stays", "stays"], "HSE06-D3(BJ)": ["stays", "stays", "stays"], "ωB97M-V": ["stays", "stays", "stays"]}}, "log10_of_the_precursor's_uptake_on_Mo(110)_over_that_on_Si₃N₄": {"without the inhibitor": {"r²SCAN+rVV10": [0.0, 0.1, 0.5], "rev-vdW-DF2": [0.0, 0.5, "0.4 to 1.4"], "optB88-vdW": [0.0, 0.0]}}, "at_400_C": {"the inhibitor": "By r²SCAN+rVV10, on Mo(110) the inhibitor thins or decomposes, and on Si₃N₄ it stays. On Mo(110) heat removes a better-held molecule of the layer in very roughly 10^-3 s (CHO₂* → H* + CO₂, +2.0 eV). What that leaves can differ from the calculated gap.", "without the inhibitor": "By r²SCAN+rVV10, on Mo(110) the precursor binds by 6.8 eV and stays, and is assumed to be taken up at every collision, which is an upper limit, as any barrier on its way in is left out. On Si₃N₄ the precursor is taken up by reacting (N–H* + MoCl₅ → N–MoCl₄* + HCl), at about 10^4 s⁻¹. On Si₃N₄ that uptake is an empty site's, but most sites hold the whole molecule, and so react at about 10^2 s⁻¹. Its calculated uptake is within tenfold on the two by all 3 methods. It's over 1 s⁻¹ on both by all 3 methods."}}, "run_times": {"about": "Measured hours of all the calculations that this pair draws on, most of which other records share. A card is a GPU.", "programs": ["dft", "dft", "PET-MAD-S 1.6.0", "simple-dftd3 1.7"], "r²SCAN+rVV10": {"core_hours": 1767.46}, "rev-vdW-DF2": {"core_hours": 237.58}, "optB88-vdW": {"core_hours": 262.37}, "HSE06-D3(BJ)": {"core_hours": 53.04, "card_hours": 0.12}, "ωB97M-V": {"core_hours": 51.99, "card_hours": 0.11}, "searches, and other runs": {"core_hours": 542.05, "card_hours": 0.29}}}